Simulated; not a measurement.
{"formula": "NaPr(SeO4)2", "space_group": "P-1", "property": "point defect", "of": {"defect": "F on O's site", "site": ["O", "2i", 0.4358, 0.4052, 0.1812]}, "method": {"name": "r²SCAN supercell at one k-point, searched from several starting structures in PBEsol, corrected for its size, and set against HSE06's band edges", "program": "VASP 6.6.1, with our DFT code for the band edges and the permittivity, and pydefect 0.10.1 for the correction", "known_error": "Twenty donors' levels were 0.15 eV from measured ones on average, but the seven deeper than 0.1 eV were 0.4 off and the worst 1.4, and localised holes were up to 0.8 eV too deep; formation energies were 0.5 eV off for Schottky and Frenkel pairs, nearly all in halides, and a like calculation of neutral oxygen vacancies was 0.8 eV off."}, "notes": ["Aligned by the mean electrostatic potential, HSE06's valence-band top lies 0.84 eV below r²SCAN's, and its conduction-band bottom 0.49 eV above r²SCAN's, whose gap is 4.45 eV with the supercell's settings. The 4f electrons of Pr are held in the core, so any band edge, level or trapping that they would bring is left out. Unless it is said below, a deep level stays put while those edges move, so its depth changes by that edge's shift.", "The remaining notes are on the crystal's structure and ground state.", "Pr is calculated as trivalent, with its 4f electrons held in the core, so their moment and levels are left out. Its PAW file is pslibrary's, regenerated with an added f projector that was set by agreement with VASP.", "Pr's filled 4f level can really lie above the anions' bands, and narrow the gap greatly.", "The gap in r²SCAN is usually too narrow, unless a real 4f level lies inside it."], "caution": "Some of these results are doubtful; see the notes after them.", "structure": {"cell": {"a": 6.611, "b": 7.158, "c": 7.382, "alpha": 80.85, "beta": 82.91, "gamma": 89.58}, "sites": [["Na", "2i", 0.0723, 0.1915, 0.2171], ["Pr", "2i", 0.3566, 0.694, 0.3009], ["Se", "2i", 0.1339, 0.3146, 0.7162], ["Se", "2i", 0.4274, 0.7856, 0.7883], ["O", "2i", 0.0058, 0.8534, 0.3381], ["O", "2i", 0.0327, 0.5161, 0.2613], ["O", "2i", 0.2575, 0.2443, 0.8932], ["O", "2i", 0.2725, 0.7972, 0.9784], ["O", "2i", 0.2859, 0.7865, 0.6201], ["O", "2i", 0.3213, 0.3871, 0.5481], ["O", "2i", 0.4096, 0.0356, 0.2593], ["O", "2i", 0.4358, 0.4052, 0.1812]], "relaxed_in": "r²SCAN", "starting_structure": "a calculated one from the Materials Project"}, "values": {"host_band_gap_eV": 5.78, "stable_charges": [1, 0, -1], "transition_levels": [{"charges": "+1/0", "above_valence_band_eV": 2.73, "below_conduction_band_eV": 3.05}, {"charges": "0/-1", "above_valence_band_eV": 2.91, "below_conduction_band_eV": 2.87, "kind": "hole localised at the defect"}], "formation_energy_with_fermi_level_at_valence_band_top_eV": {"+1": -1.09, "0": 1.64, "-1": 4.54}, "formation_energy_with_fermi_level_in_mid_gap_eV": 1.64, "growth_for_these_energies": {"chemical_potentials_from_elements_at_0_K_eV": {"F": -2.6, "O": -0.5}, "in_equilibrium_with": ["solid Na₂SeO₄ from the Materials Project", "solid Pr₂(SeO₃)₃ from the Materials Project", "solid SeO₂ from the Materials Project", "solid Pr₄(SeO₃)₂(SeO₄)F₆ from the Materials Project"]}, "unpaired_electrons": {"+1": 0, "0": 1, "-1": 0}}, "ground_state": {"method": "r²SCAN", "program": "our DFT code", "energy_above_hull_meV_per_atom": 0, "magnetic_order_without_4f_moments": "none"}, "notes_on_the_results": {"notes": ["Charges from +1 to −1 were calculated, in a supercell of 72 atoms whose images lie 9.7 Å apart. There, at one mean-value k-point, away from Γ, VASP relaxed 13 defect structures with PBEsol, and then, with r²SCAN, the best at each charge that the defect held. A relaxation stops, often at its first step in the second functional, once it is predicted to gain under 4 meV more in the first or 8 meV in the second, and that gain is counted. One that runs out of steps may have up to 50 meV left. The size correction (after Kumagai and Oba) uses a static permittivity of 6.9 to 9.5 by axis. Of three sites it is on the one that is lowest at a charge of +1, by 0.05 and 0.11 eV in PBEsol. Its other charges were started only there, and on another site its levels may differ. Of the eight sites that O has, only three were calculated.", "At the level (0/−1) the hole is localised on and around one Se (one with 3 O neighbours). Its energy is taken from the orbital that it empties, in the distorted cell with that orbital filled, since r²SCAN would spread it out, and moves with the valence-band top from r²SCAN to HSE06. In our tests holes that spread this far over their neighbours came out 0.2 to 0.3 eV too deep in a cell of the usual size.", "At a charge of +1, it has 1 Se at 1.78 Å and 1 Pr at 2.56 Å, where O had 1 Se at 1.63 Å and 1 Pr at 2.40 Å. At a charge of −1, it has 1 Pr at 2.16 Å, 1 Na at 2.24 Å and 1 O at 2.62 Å, where O had 1 Se at 1.63 Å, 1 Pr at 2.40 Å and 1 O at 2.79 Å (of which 1 Se is now 3.01 Å away), and lies 0.3 Å off the site, and one Se atom has moved 1.1 Å away from the defect's site. At a charge of 0 the defect has the localised hole. 30% of its orbital is on one Se, with 60% in all on three O nearby. The Se's 3 bonds to O, of 1.70 Å, shorten by 0.04 Å. The Se moves 0.21 Å relative to those neighbours.", "By these energies the crystal can't form from O₂ at 1000 K and 1 bar (−1.10 eV for O), so the growth that needs the least of that gas is taken, whether or not it is the best. The competing phases have Pr only as trivalent, so a real phase with another valence could raise the defect's least cost.", "The following capture's numbers are only for information, and aren't settled, since the carrier is loosely trapped, and in GaN such a one's emission came out 0.8 eV too low. At a charge of 0 the defect can capture an electron from the conduction-band bottom, which frees 2.87 eV. The atoms then move, by 3.6 amu^½ Å in mass-weighted distance, and give 1.28 eV to phonons, so the emission peaks at 1.59 eV. Of that relaxation, 0.40 eV is the correction for the cell's size, mostly for the ions' polarisation beyond it. The motion and its forces are only those within the cell. By the forces that set off that motion, the phonons' mean energy is 72 meV, and so the Huang–Rhys factor is 18. That makes the band 0.71 eV wide at half its height in the cold, and 0.76 eV at 300 K. The two states' parabolas cross 0.50 eV up, which is the classical barrier to capture without light. Any error in HSE06's gap passes into these energies.", "By this method a hole also traps itself in the perfect crystal, by 0.90 eV, so no more than the rest of its depth binds it to the defect.", "With the Fermi level less than 1.09 eV above the valence-band top, or less than 1.24 eV below the conduction-band bottom, its energy is below zero, so it would form until it had pushed the Fermi level back.", "The charge 0 is stable by only 0.09 eV, which is within this method's error, so it may not be stable at all. Only the nearest neighbours are listed, so longer bonds may be left out. HSE06 often makes so wide a gap too narrow, by a few tenths of an eV or, in the widest, by over 2 eV, so levels may lie further from one edge or both than is given, and one just inside the true gap may be missed. The edges' error also passes into the formation energies of charged states, and of those with a shallow or localised carrier."]}, "run_times": {"this_property": ["Our DFT code, r²SCAN single point (24 atoms, 36 k-points): 24 s on 4 vCPUs (AMD EPYC).", "Our DFT code, HSE06 single point (24 atoms, 16 k-points): 1.8 min on 16 vCPUs (AMD EPYC).", "Our DFT code, r²SCAN single point with band energies (24 atoms, 60 k-points, bands at 4 k-points): 10 s on 16 vCPUs (AMD EPYC).", "Our DFT code, r²SCAN DFPT Γ-point phonons, permittivity and Born charges with their ground state (24 atoms, 36 k-points, 4×4×4 k-mesh for the field's response in a reduced basis): 30 min on 16 vCPUs (AMD EPYC).", "pydefect, finite-size charge corrections, 19 runs: 2 to 5 s each on 4 vCPUs (AMD EPYC), summing to 50 s.", "Its runs, timed or not, include those on the perfect crystal, and any on an element, but not those behind its hull of competing phases."]}}